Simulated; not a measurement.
{"formula": "Rb4Zr6BCl18", "space_group": "C2/m", "property": "relaxed structure and formation energy", "method": {"name": "r²SCAN+rVV10", "program": "dft", "known_error": "On compounds with a large volume per atom in our tests, it missed measured formation enthalpies by 0.06 eV per atom and volumes by 1.7% on average. Its competing phases and elements may have used any of our builds. Put on one zero, their energies agreed within 0.13 meV per atom in nine of ten, but about one magnetic run in fifty ended in another state."}, "notes": ["A learned potential took the relaxation's first steps, and DFT finished it. No distortion of lower symmetry was looked for, except any that an order of spins or orbitals brings, so the crystal may be unstable against one.", "The hull is built from a list of measured and predicted phases of these elements, in the same method. Most of those were relaxed by a learned potential and then loosely by DFT, which in a few left the potential's cell as it was.", "In our tests the cohesive energies of 22 transition metals missed by 0.4 eV per atom on average, and a compound carries its elements' errors in proportion.", "A label such as Zr1 counts that element's sites, in the structure's order.", "Our list of phases has no other structure of this formula, so none was compared.", "r²SCAN+rVV10 can choose the wrong magnetic order, or give one to a crystal that really has none."], "caution": "Some of these results are doubtful; see the notes after them.", "structure": {"cell": {"a": 10.712, "b": 16.841, "c": 9.7, "beta": 116.08}, "sites": [["Rb", "8j", 0.0974, 0.3407, 0.315], ["Zr", "4i", 0.1171, 0, 0.8438], ["Zr", "8j", 0.1484, 0.0993, 0.1531], ["B", "2a", 0, 0, 0], ["Cl", "4g", 0, 0.2164, 0], ["Cl", "4i", 0.2505, 0, 0.681], ["Cl", "4i", 0.3283, 0, 0.334], ["Cl", "8j", 0.0364, 0.1076, 0.3346], ["Cl", "8j", 0.1846, 0.2915, 0.6713], ["Cl", "8j", 0.2071, 0.3927, 0.9984]], "relaxed_in": "r²SCAN+rVV10", "before_relaxation": {"source": "a guess, made by putting other elements into another crystal's structure, and relaxing or resizing it with learned potentials", "space_group": "C2/m", "cell": {"a": 10.61, "b": 17.612, "c": 9.9, "beta": 114.86}, "sites": [["Rb", "8j", 0.1022, 0.3365, 0.3085], ["Zr", "4i", 0.1297, 0, 0.8564], ["Zr", "8j", 0.146, 0.0941, 0.1553], ["B", "2a", 0, 0, 0], ["Cl", "4g", 0, 0.2061, 0], ["Cl", "4i", 0.2732, 0, 0.6992], ["Cl", "4i", 0.32, 0, 0.3334], ["Cl", "8j", 0.0175, 0.1028, 0.3215], ["Cl", "8j", 0.1893, 0.3024, 0.6661], ["Cl", "8j", 0.1999, 0.3963, 0.9874]]}}, "values": {"formation_energy_eV_per_atom": -2.196, "energy_above_hull_meV_per_atom": 12, "cohesive_energy_eV_per_atom": 4.58, "band_gap_eV": 0.23, "gap_is_direct": false, "least_direct_gap_eV": 0.27, "density_g_per_cm3": 3.25, "volume_Å3_per_atom": 27.1, "magnetic_order": "ferromagnetic", "kind_of_order_is_decided_in_this_method": false, "net_moment_μB_per_formula_unit": 1.0, "dimensions_of_bonding": 3, "is_polar": false, "nearest_neighbours_Å": {"Zr–B": 2.33, "Zr–Cl": 2.53, "Rb–Cl": 3.13}, "neighbours": {"Rb": "10 Cl at 3.13 to 4.00 Å [1 more Cl at 4.13 Å]", "Zr1": "1 B at 2.35 Å and 5 Cl (3 at 2.55 and 2 at 2.57 Å) [ZrBCl₅ octahedron, angles 85 to 94°]", "Zr2": "1 B at 2.33 Å, 5 Cl at 2.53 to 2.61 Å and 4 Zr at 3.26 to 3.34 Å [ZrBCl₅ octahedron, angles 85 to 96°]", "B": "6 Zr (4 at 2.33 and 2 at 2.35 Å)", "Cl1 and Cl6": "2 Zr at 2.56 to 2.57 Å (79 to 81° apart) and 2 Rb at 3.45 to 3.84 Å", "Cl2": "1 Zr at 2.55 Å and 2 Rb at 3.13 Å", "Cl3 and Cl4": "2 Zr at 2.53 to 2.57 Å (81° apart) and 2 Rb at 4.00 Å", "Cl5": "1 Zr at 2.61 Å and 3 Rb (2 at 3.19 and 1 at 3.27 Å)"}, "lowest_mixture_of_other_formulas": [{"formula": "Rb3Zr7BCl20", "space_group": "R-3c", "share_of_atoms": 0.674, "formation_energy_eV_per_atom": -2.212, "structure_is_by_analogy": true}, {"formula": "Rb8Zr6BCl20", "space_group": "Fm-3m", "share_of_atoms": 0.281, "formation_energy_eV_per_atom": -2.205, "structure_is_by_analogy": true}, {"formula": "Rb2ZrCl6", "space_group": "Fm-3m", "share_of_atoms": 0.038, "formation_energy_eV_per_atom": -2.348, "structure_is_from": "the Materials Project"}, {"formula": "ZrB2", "space_group": "P6/mmm", "share_of_atoms": 0.007, "formation_energy_eV_per_atom": -1.085, "structure_is_from": "the Materials Project"}], "energy_above_that_mixture_meV_per_atom": 12}, "notes_on_the_results": {"notes": ["No state with opposed spins was obtained to compare with parallel ones, so the kind of order isn't decided.", "Through its 5 Cl, each Zr shares corners with 4 Zr (Zr–Cl–Zr 79 to 81°). That count leaves out Rb and B.", "The formation energy is relative to bcc Rb, ω-Zr (lower in r²SCAN+rVV10 than its usual form), α-rhombohedral B and Cl₂ molecules.", "The band gap is indirect, from Γ to the zone-boundary point k = (0, 1, 0.5). Both edges of the gap belong to the minority spin. The least direct gap within one spin lies at Γ. Here k is in the reciprocal axes of the conventional cell.", "In r²SCAN+rVV10, a gap as narrow as this crystal's is often half the real one, or less."]}, "run_times": {"relaxation_and_ground_state": ["The learned potential PET-MAD, first guess at the structure, which DFT may not use (29 atoms): 15 s on 4 vCPUs (AMD EPYC).", "r²SCAN+rVV10 single point, 7 runs (29 atoms): from 9 s (20 k-points, light settings) to 61 s (4×4×4 k-mesh, spin-polarised) on 16 vCPUs (Intel Xeon), summing to 3.9 min.", "r²SCAN+rVV10 relaxation (29 atoms, 3×3×3 k-mesh, spin-polarised, 7 steps): 86 s on 16 vCPUs (Intel Xeon).", "r²SCAN+rVV10 single point with band energies, 2 runs (29 atoms, 60 k-points, spin-polarised): 42 s (bands at 10 k-points) and 47 s (bands at 78 k-points) on 16 vCPUs.", "Together these used 1.8 vCPU-hours."]}}